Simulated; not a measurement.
{"formula": "BiSiSe3", "space_group": "R-3", "property": "point defect", "of": {"defect": "interstitial H"}, "method": {"name": "r²SCAN+rVV10 supercell at one k-point, searched from several starting structures in PBEsol, corrected for its size, and set against HSE06's band edges", "program": "VASP 6.6.1, with our DFT code for the band edges and the permittivity, and pydefect 0.10.1 for the correction", "known_error": "Hydrogen's levels were 0.07 eV from measured ones on average in eight semiconductors; formation energies were 0.5 eV off for Schottky and Frenkel pairs, nearly all in halides, and a like calculation of neutral oxygen vacancies was 0.8 eV off."}, "notes": ["Charges from +1 to −1 were calculated, in a supercell of 50 atoms whose images lie 10.4 Å apart. There, at one mean-value k-point, away from Γ, VASP relaxed 13 defect structures with PBEsol, and then, with r²SCAN+rVV10, the best at each charge that the defect held. A relaxation stops, often at its first step in the second functional, once it is predicted to gain under 4 meV more in the first or 8 meV in the second, and that gain is counted. One that runs out of steps may have up to 50 meV left. The size correction (after Kumagai and Oba) uses a static permittivity of 7 to 29 by axis.", "H₂ is taken as no richer than at 1000 K and 1 bar, and all else is at 0 K.", "Only its likeliest places were calculated, so a lower one may have been missed. Only the nearest neighbours are listed, so longer bonds may be left out.", "The remaining notes are on the crystal's structure and ground state.", "The ground state's two gaps alone don't show whether spin–orbit coupling has inverted the bands.", "Without spin–orbit coupling, the gap in r²SCAN+rVV10 of a compound of Pb, Bi or Po can be far wider than the real one, as it is in PbTe and Bi₂Te₃.", "With spin–orbit coupling a gap in r²SCAN+rVV10 is usually too narrow, unless the bands are inverted, so it needn't be nearer the real one than the gap without."], "values": {"host_band_gap_eV": 1.3, "stable_charges": [1, -1], "transition_levels": [{"charges": "+1/-1", "above_valence_band_eV": 0.54, "below_conduction_band_eV": 0.76}], "formation_energy_with_fermi_level_at_valence_band_top_eV": {"+1": 1.12, "0": 2.08, "-1": 2.19}, "formation_energy_with_fermi_level_in_mid_gap_eV": 1.54, "growth_for_these_energies": {"favours_the_defect": "most", "chemical_potentials_from_elements_at_0_K_eV": {"H": -0.71}, "in_equilibrium_with": ["H₂ gas at 1000 K and 1 bar"]}, "capture_of_a_carrier": {"charge_before": 0, "captures": "hole", "zero_phonon_line_eV": 0.96, "relaxation_energy_eV": 0.59, "mean_phonon_energy_meV": 26, "huang_rhys_factor": 22.8, "classical_barrier_to_nonradiative_capture_eV": 0.06, "emission_peak_if_radiative_eV": null, "emission_width_at_300_K_eV": null}}, "structure": {"cell": {"a": 6.797, "c": 20.546}, "sites": [["Bi", "6c", 0, 0, 0.1671], ["Si", "6c", 0, 0, 0.4442], ["Se", "18f", 0.0018, 0.3207, 0.5908]], "relaxed_in": "r²SCAN+rVV10", "starting_structure": "a guess, made by putting other elements into another crystal's structure, and relaxing or resizing it with learned potentials"}, "ground_state": {"method": "r²SCAN+rVV10", "program": "our DFT code", "energy_above_hull_meV_per_atom": 0, "magnetic_order": "none"}, "notes_on_the_results": {"notes": ["Aligned by the mean electrostatic potential, HSE06's valence-band top lies 0.16 eV below r²SCAN+rVV10's, and its conduction-band bottom 0.10 eV above r²SCAN+rVV10's, whose gap is 1.04 eV with the supercell's settings. These values leave out spin–orbit coupling, which narrows the ground state's gap by 0.52 eV. Unless it is said below, a deep level stays put while those edges move, so its depth changes by that edge's shift.", "The level (+1/−1) takes more than one electron at once (negative U), and there the charge 0 lies 0.42 eV higher.", "At a charge of +1, it has 1 Se at 1.59 Å. At a charge of −1, it has 1 Si at 1.48 Å.", "At a charge of 0 the defect can capture a hole from the valence-band top, which frees 0.96 eV. The atoms then move, by 6.5 amu^½ Å in mass-weighted distance, and give 0.59 eV to phonons, so the emission peaks at 0.37 eV. Of that relaxation, 0.09 eV is the correction for the cell's size, mostly for the ions' polarisation beyond it. The motion and its forces are only those within the cell. By the forces that set off that motion, the phonons' mean energy is 26 meV, and so the Huang–Rhys factor is 23. That makes the band 0.29 eV wide at half its height in the cold, and 0.43 eV at 300 K. The two states' parabolas cross 0.06 eV up, which is the classical barrier to capture without light. Any error in HSE06's gap passes into these energies. This capture is at the level (+1/0), 0.96 eV above the valence-band top and 0.34 eV below the conduction-band bottom. That isn't among the levels above, since the state at a charge of 0 misses being stable by 0.42 eV where it comes nearest. In that state, with one unpaired electron and 57% of the atoms' spin on one Bi and one Se, it has 1 Se at 1.54 Å. Stiff modes rule the phonons' mean energy, so the Huang–Rhys factor is a lower bound. By these energies so much of what the capture frees goes to phonons that it would hardly give light, so its peak and width are only for information. In our tests in GaN, this method's emission peaks were 0.15 to 0.9 eV too low."]}, "run_times": {"this_property": ["Our DFT code, r²SCAN single point, 2 runs (10 atoms): 10 s (50 k-points) and 22 s (196 k-points) on 4 vCPUs (Intel Xeon).", "Our DFT code, r²SCAN single point with band energies, 2 runs (10 atoms, 50 k-points): 9 s (bands at 3 k-points) and 19 s (bands at 36 k-points) on 4 vCPUs.", "Our DFT code, HSE06 single point with band energies (10 atoms, 4×4×4 k-mesh, bands at 1 k-point): 2.0 min on 16 vCPUs (Intel Xeon).", "Our DFT code, r²SCAN single point with band energies (10 atoms, 81 k-points, bands at 4 k-points): 10 s on 4 vCPUs (Intel Xeon).", "Our DFT code, r²SCAN DFPT Γ-point phonons, permittivity and Born charges with their ground state (10 atoms, 98 k-points, further k-points of its own for the field's response): 97 s on 16 vCPUs (Intel Xeon).", "pydefect, finite-size charge corrections, 20 runs: 2 to 4 s each on 4 vCPUs, summing to 58 s.", "Its runs, timed or not, include those on the perfect crystal, and any on an element, but not those behind its hull of competing phases."]}}